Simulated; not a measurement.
{"formula": "HfTe2", "space_group": "P-3m1", "property": "vacancy", "of": {"defect": "Hf vacancy", "charge": 0}, "method": {"name": "r²SCAN+rVV10 supercell, relaxed in a fixed cell", "program": "dft", "known_error": "In 25 pure metals the vacancy's energy was 0.3 eV from the measured one on average and up to 1.1 eV off; no alloy or metallic compound was checked, and of magnetic compounds only two oxides, whose O vacancies were 0.3 and 0.9 eV too high."}, "notes": ["It is in a supercell of 54 atoms that repeats every 11.9 Å.", "Its cell was run without spin, so no moment was looked for.", "In the compound the chemical potential of Hf is at most its element's, and wherever it is lower, the vacancy costs less by as much.", "The values leave out spin–orbit coupling."], "values": {"formation_energy_with_its_atom_put_in_its_element_eV": 4.88, "the_same_with_no_atom_moved_eV": 5.09, "element_as": "hcp Hf (space group P6_3/mmc)", "change_of_net_moment_muB": null}, "structure": {"cell": {"a": 3.977, "c": 6.758}, "sites": [["Hf", "1a", 0, 0, 0], ["Te", "2d", "1/3", "2/3", 0.2579]], "relaxed_in": "r²SCAN+rVV10", "starting_structure": "a calculated one from the Materials Project"}, "ground_state": {"method": "r²SCAN+rVV10", "program": "dft", "energy_above_hull_meV_per_atom": 0, "magnetic_order": "none"}, "notes_on_the_results": {"notes": ["Relaxing moves the nearest atoms: 6 Te by 0.04 Å inwards on average.", "The final run's finer k-points raised the vacancy's energy by 0.12 eV, which is included. A learned potential (PET-OMat) gave DFT its first guess. It also pushed the atoms around this vacancy to look for other minima, and the lowest that it reached in that way led DFT to the same energy as another starting structure.", "The remaining notes are on the crystal's structure and ground state.", "Spin–orbit coupling takes the ground state's density of states at the Fermi level from 0.12 to 0.21 per eV per atom."]}, "run_times": {"this_property": ["The learned potential PET-OMat, relaxations of a supercell with a vacancy (53 atoms, 1 defect position): 25 s on 16 vCPUs (AMD EPYC).", "r²SCAN+rVV10 relaxation in a fixed cell, 3 runs (18 k-points): from 45 s (54 atoms, 5 steps) to 2.0 min (53 atoms, 5 steps) on 16 vCPUs (AMD EPYC), summing to 3.7 min.", "r²SCAN+rVV10 single point, 2 runs (3 atoms): 4 s (324 k-points) and 9 s (2,250 k-points) on 4 vCPUs.", "r²SCAN+rVV10 single point, 2 runs (53 atoms): 32 s (18 k-points) and 89 s (5×5×5 k-mesh) on 16 vCPUs (AMD EPYC).", "Together these used 99 vCPU-minutes.", "Its runs, timed or not, include those on the perfect crystal, but not any shared ones behind its element's energy."]}}